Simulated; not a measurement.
{"formula": "Ni2PdPt3", "space_group": "P4/mmm", "property": "magnetic ground state among collinear orders", "method": {"name": "r²SCAN", "program": "dft", "known_error": "On metals of V to Ni other than oxides and halides in our tests, it told rightly whether a magnet has a net moment or is an antiferromagnet in 82 of 96, made strong magnets' net moments 14% too large on average, and gave moments to 13 of 22 that have no magnetic order. Its competing phases and elements may have used one too. Put on one zero, their energies agreed within 0.13 meV per atom in nine of ten, but about one magnetic run in fifty ended in another state."}, "notes": ["The moments are spins alone, and a site's is that within a sphere whose radius is about 0.4 of its atom's shortest bond.", "A label such as Pt1 counts that element's sites, in the structure's order.", "The values with spin–orbit coupling rest on a further run, with no atom moved and the spins started along c. All the others leave it out.", "Moments that are too large can reverse the polarisation's sign, as they do in iron.", "In our tests r²SCAN made most magnetic metals' net moments too large, a few by over half. A weak moment can be several times too large, and even a large one may not be real."], "caution": "Some of these results are doubtful; see the notes after them.", "structure": {"cell": {"a": 2.734, "c": 11.075}, "sites": [["Ni", "2g", 0, 0, 0.3395], ["Pd", "1a", 0, 0, 0], ["Pt", "1d", 0.5, 0.5, 0.5], ["Pt", "2h", 0.5, 0.5, 0.184]], "relaxed_in": "r²SCAN", "starting_structure": "a calculated one from the Alexandria database"}, "values": {"magnetic_order": "ferromagnetic", "kind_of_order_is_decided_in_this_method": true, "net_moment_μB_per_formula_unit": 3.42, "magnetisation_T": 0.48, "site_moments_μB": {"Ni": 1.05, "Pd": 0.3, "Pt1": 0.4, "Pt2": 0.4}, "spin_polarisation_at_fermi_level_percent": -56, "with_spin_orbit": {"sizes_of_spin_moments_μB": {"Ni": 1.01, "Pd": 0.24, "Pt": 0.37}, "net_spin_moment_μB_per_formula_unit": 3.19}, "without_it_on_the_same_k_points": {"sizes_of_spin_moments_μB": {"Ni": 1.05, "Pd": 0.26, "Pt": 0.39}, "net_spin_moment_μB_per_formula_unit": 3.34}, "list_of_orders": [{"order": "parallel spins", "energy_meV_per_magnetic_atom": 0}, {"order": "spins opposed in none of the Ni–Ni pairs at 2.73 Å, none at 3.56 Å and all of the Pt2–Pt2 pairs at 4.08 Å", "energy_meV_per_magnetic_atom": 16.4}, {"order": "spins opposed in all of the Ni–Ni pairs at 2.73 Å and all at 3.56 Å (no moment on Pt)", "energy_meV_per_magnetic_atom": 43}]}, "ground_state": {"method": "r²SCAN", "program": "dft", "energy_above_hull_meV_per_atom": 4}, "notes_on_the_results": {"notes": ["By their coarse meshes of k-points, the list's energies can be several meV off.", "The polarisation is averaged over about 0.1 eV, and is negative since it favours the minority spin.", "This is the lowest state found from 27 collinear starts. The list's distances and energies, per Ni, are from rougher runs with fewer k-points, on the structure relaxed from parallel spins. With the full k-points, and relaxed only where that promised a gain, the best other state lies 12.7 meV per Ni higher. The list leaves out further states, from +44 up."]}}